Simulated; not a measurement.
{"material": "amorphous Ta₅₀Zr₅₀ oxide", "family": "amorphous high-κ oxides", "design": {"base": "Zr", "second": "Ta", "second_percent": 50, "third": null, "third_percent": 0, "fourth": null, "fourth_percent": 0, "nitrogen": 0}, "nominal_atomic_percent": {"O": 69.23, "Ta": 15.38, "Zr": 15.38}, "method": "One cell of this glass, which learned potentials quenched from the melt and DFT then relaxed. One cell's values scatter about the glass's. Springs kept the hot anions from pairing. So fast a quench leaves more disorder than a real glass has, and the composition may really crystallise or unmix. VASP then calculated the cells in r²SCAN+rVV10 at one k-point, without spin. A cell counts as relaxed if no force is over 0.15 eV/Å. A learned potential proposes how the ions follow a strain or a field, and directions in which it slides are pinned. That can leave one cell's modulus a fifth too high. The moduli are Voigt's averages, an upper bound. Neighbours are counted within 1.32 times the cation's usual distance to its three nearest anions, and their means are over the cations. The mean bond length averages each kind of bond's median. The formation energy is from the elements' crystals and molecules, whose runs had their own cutoff and k-meshes, with no correction. The electrons' responses are plain r²SCAN's. The spectrum is of independent electrons on a finer mesh, with the empty bands raised by HSE06's shift. Tauc's line is fitted where α is 30,000 to 200,000 per cm, and no gap is given where it ends well below the cells' lowest transitions. The index is at 633 nm, from ε∞ in a finite field, with that spectrum's dispersion.", "check_against_measurements": {"summary": "Against measurements on dense films and bulk glasses of oxides and oxynitrides, this method's mean error, and its root-mean-square error in a change, were: density 1% low and 5% (45 cases); Young's modulus 18% low and 21% (29 cases); index 1% high and 3% (34 cases); dielectric constant κ 3% low and 37% (76 cases); Tauc gap 13% low and 23% (31 cases, and 1 with no value). Over amorphous materials of all sorts, they were 1% high and 2% for 50 bond lengths, and 1% high and 13% for 53 coordination numbers. No formation energy or thermal conductivity was compared.", "properties": {"density": {"bar": "met", "least_change_taken_as_resolved": "12%"}, "Young's modulus": {"bar": "missed, with an error in a change of 21% (23% among films), against a bar of 11% and 64% for predicting no change", "least_change_taken_as_resolved": "26%"}, "refractive index": {"bar": "missed, with an error in a change of 4.1% among films, against a bar of 3.5% and 19% for predicting no change", "least_change_taken_as_resolved": "7%"}, "dielectric constant κ": {"bar": "missed, with an error in a change of 37% (45% among films), against a bar of 15% and 90% for predicting no change", "least_change_taken_as_resolved": "57%"}, "Tauc gap": {"bar": "missed, with an error in a change of 23%, against a bar of 9% and 39% for predicting no change", "least_change_taken_as_resolved": "26%"}, "mean bond length": {"bar": "missed, with an error in a change of 2.7% among films, against a bar of 2% and 22% for predicting no change", "least_change_taken_as_resolved": "4%"}, "mean coordination number": {"bar": "missed, with an error in a change of 13% (15% among films), against a bar of 10% and 69% for predicting no change", "least_change_taken_as_resolved": "17%"}}}, "known_limit": "In the comparison with measurements, five of nine films with much La or Zr had a calculated κ of 1.6 to 1.8 times the measured one, though two of LaLuO₃ had a third too little. So a rise in κ that comes from adding either may not be real.", "atoms_in_the_cell": {"O": 72, "Ta": 16, "Zr": 16}, "density_g_per_cm3": 6.883, "youngs_modulus_gpa": 122.642, "mean_coordination": 6.281, "mean_bond_length_angstrom": 2.068, "formation_energy_ev_per_atom": -3.334, "static_dielectric_constant": 21.923, "refractive_index": 2.175, "tauc_gap_ev": 4.822, "bulk_modulus_gpa": 99.922, "shear_modulus_gpa": 47.336, "electronic_dielectric_constant": 4.55, "hse06_gap_between_levels_at_gamma_ev": 4.899, "failures": [], "structure_from_the_learned_potential": {"cubic_cell_side_angstrom": 11.054, "positions_angstrom": {"O": [[8.879, 9.872, 6.786], [8.864, 9.927, 10.93], [6.107, 1.245, 3.431], [10.839, 2.018, 3.618], [8.315, 4.048, 2.411], [6.095, 1.415, 7.034], [4.496, 9.524, 9.973], [6.636, 7.465, 2.316], [5.182, 2.927, 5.104], [10.839, 7.813, 5.233], [6.913, 3.423, 8.698], [4.377, 0.377, 1.369], [7.145, 5.157, 0.148], [1.727, 5.083, 6.996], [1.787, 9.999, 9.513], [5.527, 4.987, 3.09], [3.509, 0.768, 8.779], [0.807, 6.622, 3.274], [2.328, 1.788, 0.001], [2.292, 4.668, 10.623], [8.166, 7.339, 8.161], [9.966, 3.732, 8.47], [2.584, 6.919, 5.696], [10.956, 10.144, 4.536], [1.477, 2.41, 8.48], [6.456, 9.849, 1.774], [1.937, 3.603, 4.833], [0.363, 0.241, 7.397], [1.935, 3.629, 2.08], [2.781, 1.47, 6.246], [2.474, 9.758, 0.949], [5.335, 5.298, 6.456], [4.48, 10.174, 3.972], [10.801, 1.426, 10.064], [7.666, 3.439, 5.025], [8.924, 0.604, 8.886], [10.479, 9.109, 2.078], [1.512, 0.597, 2.311], [2.237, 9.127, 3.589], [6.132, 2.693, 1.34], [6.836, 10.219, 8.166], [4.618, 7.204, 0.53], [10.399, 8.877, 8.596], [8.807, 2.012, 6.911], [3.132, 5.946, 2.237], [7.884, 5.135, 7.0], [10.935, 4.848, 1.143], [8.493, 2.864, 10.933], [1.857, 9.338, 6.71], [3.286, 1.33, 3.709], [10.644, 6.323, 7.25], [8.225, 0.871, 1.811], [4.005, 10.471, 6.581], [2.922, 7.366, 8.864], [9.039, 6.736, 1.573], [8.741, 0.82, 4.794], [5.019, 2.084, 10.022], [4.657, 7.723, 3.949], [4.757, 7.826, 6.7], [9.403, 5.721, 10.105], [3.639, 3.772, 7.834], [6.526, 10.599, 5.361], [5.514, 6.557, 8.713], [1.731, 7.277, 0.282], [8.375, 9.505, 3.286], [10.308, 4.676, 4.831], [0.141, 2.64, 6.451], [7.265, 7.929, 10.582], [6.876, 0.687, 10.687], [7.188, 7.782, 5.195], [4.954, 4.553, 10.41], [10.442, 0.567, 1.164]], "Ta": [[2.828, 8.588, 10.272], [5.971, 6.531, 10.47], [9.006, 0.976, 10.943], [4.89, 6.598, 2.501], [6.282, 0.669, 1.595], [1.677, 2.429, 3.355], [7.774, 0.331, 6.578], [6.45, 3.318, 10.49], [2.033, 3.216, 6.799], [9.319, 5.567, 8.248], [0.444, 8.459, 3.492], [9.082, 5.007, 0.951], [1.678, 5.539, 1.063], [2.345, 0.035, 7.518], [10.399, 1.919, 8.21], [3.148, 10.675, 2.557]], "Zr": [[6.418, 3.575, 6.689], [3.235, 3.048, 9.801], [3.497, 8.734, 5.461], [5.39, 0.108, 9.231], [10.831, 9.289, 6.728], [6.561, 3.328, 3.311], [4.842, 0.943, 5.223], [8.273, 8.579, 1.389], [9.629, 2.847, 5.093], [0.618, 5.932, 5.383], [1.187, 0.303, 0.159], [8.509, 9.205, 9.006], [3.596, 6.132, 7.346], [6.657, 6.886, 6.82], [6.475, 9.057, 3.886], [9.77, 0.03, 3.174]]}}, "structure_relaxed_by_dft": {"cubic_cell_side_angstrom": 10.993, "positions_angstrom": {"O": [[8.918, 9.789, 6.776], [8.751, 9.957, 10.904], [6.037, 1.212, 3.434], [10.765, 2.048, 3.55], [8.295, 3.98, 2.492], [6.044, 1.368, 7.084], [4.5, 9.546, 9.868], [6.616, 7.396, 2.22], [5.135, 2.883, 5.138], [10.719, 7.689, 5.031], [6.877, 3.387, 8.707], [4.331, 0.394, 1.357], [7.077, 5.154, 0.243], [1.662, 5.046, 6.97], [1.834, 9.935, 9.422], [5.498, 4.989, 3.187], [3.451, 0.844, 8.695], [0.845, 6.511, 3.132], [2.263, 1.751, 10.982], [2.229, 4.669, 10.545], [8.176, 7.343, 8.057], [10.012, 3.789, 8.323], [2.594, 6.841, 5.64], [10.95, 10.027, 4.405], [1.423, 2.483, 8.431], [6.41, 9.799, 1.797], [1.887, 3.659, 4.771], [0.344, 0.214, 7.411], [1.98, 3.594, 2.033], [2.717, 1.409, 6.206], [2.472, 9.682, 0.932], [5.337, 5.257, 6.426], [4.449, 10.121, 3.997], [10.722, 1.387, 9.98], [7.596, 3.427, 5.044], [8.818, 0.646, 8.8], [10.444, 9.055, 1.928], [1.491, 0.571, 2.295], [2.257, 9.011, 3.523], [6.055, 2.714, 1.385], [6.802, 10.13, 8.109], [4.541, 7.289, 0.466], [10.351, 8.83, 8.723], [8.737, 2.036, 6.871], [3.169, 5.872, 2.151], [7.889, 5.103, 7.032], [10.859, 4.717, 1.117], [8.458, 2.933, 10.926], [1.787, 9.216, 6.653], [3.256, 1.31, 3.709], [10.676, 6.619, 7.203], [8.162, 0.918, 1.818], [3.97, 10.356, 6.612], [2.948, 7.299, 8.825], [9.035, 6.658, 1.575], [8.712, 0.791, 4.789], [4.924, 2.123, 10.023], [4.656, 7.696, 3.908], [4.754, 7.761, 6.633], [9.297, 5.671, 10.017], [3.638, 3.752, 7.758], [6.513, 10.516, 5.379], [5.54, 6.541, 8.649], [1.69, 7.251, 0.273], [8.366, 9.435, 3.248], [10.16, 4.71, 4.949], [0.155, 2.536, 6.343], [7.29, 7.878, 10.495], [6.83, 0.808, 10.618], [7.199, 7.7, 5.11], [4.922, 4.613, 10.372], [10.373, 0.625, 1.167]], "Ta": [[2.892, 8.524, 10.242], [5.924, 6.517, 10.422], [8.936, 1.013, 10.887], [4.888, 6.564, 2.477], [6.23, 0.671, 1.584], [1.667, 2.413, 3.315], [7.773, 0.293, 6.609], [6.39, 3.329, 10.495], [2.028, 3.185, 6.722], [9.373, 5.62, 8.179], [0.443, 8.39, 3.358], [9.004, 4.896, 0.983], [1.627, 5.532, 1.077], [2.271, 10.949, 7.521], [10.348, 1.912, 8.121], [3.133, 10.603, 2.557]], "Zr": [[6.394, 3.544, 6.72], [3.132, 3.045, 9.746], [3.474, 8.668, 5.43], [5.341, 0.218, 9.096], [10.746, 8.897, 6.793], [6.473, 3.299, 3.359], [4.784, 0.906, 5.249], [8.269, 8.492, 1.372], [9.549, 2.85, 5.036], [0.668, 5.874, 5.27], [1.139, 0.258, 0.158], [8.44, 9.168, 9.012], [3.584, 6.055, 7.309], [6.654, 6.853, 6.766], [6.466, 9.032, 3.88], [9.731, 0.047, 3.16]]}}, "run_times": ["melt and quench on the learned potential PET-MAD-S 1.6 (with VASP's single points, to correct its pressure), 6 runs (104 atoms): 6,537 to 24,357 s each on 4 vCPUs (AMD EPYC).", "r²SCAN+rVV10 relaxation in VASP, 6 runs (104 atoms): 391 to 709 s each on 16 vCPUs (AMD EPYC, Intel Xeon).", "r²SCAN response to a field in VASP, 4 runs (104 atoms): 1,030 to 4,648 s each on 16 vCPUs (AMD EPYC, Intel Xeon).", "r²SCAN+rVV10 force constants in VASP, 4 runs (104 atoms): 431 to 906 s each on 16 vCPUs (AMD EPYC, Intel Xeon).", "r²SCAN+rVV10 elastic constants in VASP, 6 runs (104 atoms): 787 to 1,192 s each on 16 vCPUs (AMD EPYC, Intel Xeon).", "HSE06 levels in VASP, 4 runs (104 atoms): 177 to 337 s each on 16 vCPUs (AMD EPYC, Intel Xeon).", "r²SCAN optical spectrum in VASP, 4 runs (104 atoms): 842 to 1,253 s each on 16 vCPUs (AMD EPYC)."]}